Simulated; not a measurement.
{"formula": "Ba2SeS", "space_group": "R-3m", "property": "point defect", "of": {"defect": "N on S's site"}, "method": {"name": "HSE06 supercell at one k-point, with the atoms held where r²SCAN+rVV10 left them after a search in PBEsol, and corrected for its size", "program": "VASP 6.6.1, with our DFT code for the band gap and the permittivities, and pydefect 0.10.1 for the correction"}, "notes": ["Charges from +3 to −1 were calculated, in a supercell of 48 atoms whose images lie 12.2 Å apart. There, at one mean-value k-point, away from Γ, VASP relaxed 19 defect structures with PBEsol, and then, with r²SCAN+rVV10, the best at each charge that the defect held. A relaxation stops, often at its first step in the second functional, once it is predicted to gain under 4 meV more in the first or 8 meV in the second, and that gain is counted. One that runs out of steps may have up to 50 meV left. The size correction (after Kumagai and Oba) uses a static permittivity of 12.3 to 12.4 by axis.", "The remaining notes are on the crystal's structure and ground state.", "The gap in r²SCAN+rVV10 is typically 20 to 30% too narrow, by our tests."], "caution": "Some of these results are doubtful; see the notes after them.", "values": {"host_band_gap_eV": 2.9, "stable_charges": null, "transition_levels": [{"charges": "+2/0", "above_valence_band_eV": null, "below_conduction_band_eV": null}, {"charges": "0/-1", "above_valence_band_eV": 1.93, "below_conduction_band_eV": 0.98}]}, "structure": {"cell": {"a": 4.595, "c": 22.526}, "sites": [["Ba", "6c", 0, 0, 0.2473], ["Se", "3a", 0, 0, 0], ["S", "3b", 0, 0, 0.5]], "relaxed_in": "r²SCAN+rVV10", "starting_structure": "a calculated one from the Alexandria database"}, "ground_state": {"method": "r²SCAN+rVV10", "program": "our DFT code", "energy_above_hull_meV_per_atom": 4, "magnetic_order": "none"}, "notes_on_the_results": {"notes": ["VASP then ran HSE06 on five of the defect's structures and on the perfect cell, with the atoms held. Those are the states that were stable in r²SCAN or might become so, and the hybrid hasn't tested any other charge. The valence-band top is the perfect cell's highest level, moved by r²SCAN's step from its k-point to the true top, and the gap of 2.9 eV is HSE06's by our DFT code.", "The study in r²SCAN has these doubts. The closed shell at a charge of +1 came out unstable beside a stable open one, from whose structure it wasn't started. So a lower form or spin of it may have been missed, and its energy and levels aren't settled. The hybrid ran only on its structures, so a level beside a charge of +1 isn't settled here either.", "As the Fermi level rises through the gap, the defect's charge seems to go from +2 to 0, then −1. (+2/0) isn't settled, and came out 1.03 eV above the valence-band top and 1.88 eV below the conduction-band bottom. It takes more than one electron at once (negative U), and there the charge +1 lies 0.26 eV higher. (0/−1) lies 1.93 eV above the valence-band top and 0.98 eV below the conduction-band bottom.", "Counting from the valence-band top, the study from r²SCAN+rVV10's energies, in the same gap, has (+2/0) at 0.83 eV; (0/−1) at 1.82 eV. Not all of that study's levels are settled.", "At a charge of −1, it has 6 Ba at 2.93 to 2.97 Å, where S had 6 Ba at 3.21 Å. At a charge of 0, with one unpaired electron and 95% of the atoms' spin on one N, it has 6 Ba at 3.06 to 3.11 Å, where S had 6 Ba at 3.21 Å. At a charge of +2, with one unpaired electron and 71% of the atoms' spin on one N, it has 1 S at 1.66 Å and 2 Ba at 2.64 to 2.70 Å, where S had 6 Ba at 3.21 Å (of which 4 Ba are now 4.14 to 6.22 Å away), and lies 3.3 Å off the site.", "At a charge of +3, HSE06 leaves a force of 1.4 eV/Å, net of any in the perfect cell, on an atom of a localised state that misses being stable by 0.34 eV, so that state might gain up to some tenths of an eV by relaxing.", "At a charge of +2 it has moved so far that it is really an interstitial beside a vacancy. Only the nearest neighbours are listed, so longer bonds may be left out.", "HSE06 often makes so wide a gap too narrow, by a few tenths of an eV or, in the widest, by over 2 eV, so levels may lie further from one edge or both than is given, and one just inside the true gap may be missed."], "on_the_method": {"known_error": "Only two deep acceptors' levels were checked, which were 0.06 and 0.13 eV deeper than measured."}}, "run_times": {"this_property": ["Our DFT code, r²SCAN single point, 2 runs (4 atoms): 4 s (64 k-points) and 5 s (256 k-points) on 4 vCPUs (AMD EPYC).", "Our DFT code, r²SCAN single point with band energies, 2 runs (4 atoms, 64 k-points): 5 s (bands at 9 k-points) and 6 s (bands at 48 k-points) on 4 vCPUs (AMD EPYC).", "Our DFT code, HSE06 single point (4 atoms, 64 k-points): 10 s on 16 vCPUs (Intel Xeon).", "Our DFT code, r²SCAN single point with band energies (4 atoms, 196 k-points, bands at 4 k-points): 10 s on 4 vCPUs (Intel Xeon).", "Our DFT code, r²SCAN DFPT Γ-point phonons, permittivity and Born charges with their ground state (4 atoms, 108 k-points, further k-points of its own for the field's response): 57 s on 4 vCPUs (Intel Xeon).", "pydefect, finite-size charge corrections, 24 runs: 1 to 3 s each on 4 vCPUs (AMD EPYC), summing to 52 s.", "Its runs, timed or not, include those on the perfect crystal, and the semilocal search for the defect's structures."]}}